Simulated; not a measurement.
{"formula": "Eu(H2SO4)2(HSO4)2", "space_group": "P-1", "property": "relaxed structure and formation energy", "method": {"name": "r²SCAN+rVV10", "program": "dft", "known_error": "On molecular and organic crystals with hydrogen in our tests, none with a Hubbard U, it put 14 formation energies 0.1 eV per atom below their measured enthalpies, and made volumes 5% too small, on average. Its competing phases and elements may have used any of our builds. Put on one zero, their energies agreed within 0.13 meV per atom in nine of ten, but about one magnetic run in fifty ended in another state."}, "notes": ["The hull is built from a list of measured and predicted phases of these elements, in the same method. Most of those were relaxed by a learned potential and then loosely by DFT, which in a few left the potential's cell as it was.", "The formation energy leaves out zero-point energy, which matters with so much hydrogen.", "A label such as H1 counts that element's sites, in the structure's order.", "r²SCAN can make the volume of a compound of divalent Eu 5% too small.", "Going by its formulas, the lowest mixture of competing phases holds more trivalent Eu than the crystal does. r²SCAN binds that ion too weakly, and so puts the crystal too low against that mixture, by up to about 20 meV per atom.", "r²SCAN+rVV10 can choose the wrong magnetic order, or give one to a crystal that really has none."], "caution": "Some of these results are doubtful; see the notes after them.", "structure": {"cell": {"a": 4.771, "b": 8.18, "c": 8.553, "alpha": 89.73, "beta": 72.94, "gamma": 77.9}, "sites": [["Eu", "1a", 0, 0, 0], ["H", "2i", 0.2653, 0.0396, 0.4132], ["H", "2i", 0.3114, 0.4661, 0.6444], ["H", "2i", 0.3197, 0.5382, 0.1974], ["S", "2i", 0.0797, 0.3406, 0.2616], ["S", "2i", 0.5166, 0.8232, 0.2624], ["O", "2i", 0.0555, 0.7442, 0.8344], ["O", "2i", 0.1638, 0.5479, 0.6001], ["O", "2i", 0.2341, 0.4605, 0.1431], ["O", "2i", 0.2849, 0.2392, 0.3355], ["O", "2i", 0.1839, 0.1598, 0.7421], ["O", "2i", 0.2872, 0.9169, 0.422], ["O", "2i", 0.4357, 0.8957, 0.121], ["O", "2i", 0.4803, 0.6494, 0.2809]], "relaxed_in": "r²SCAN+rVV10", "before_relaxation": {"source": "a guess, made by putting other elements into another crystal's structure, and relaxing or resizing it with learned potentials", "space_group": "P-1", "cell": {"a": 5.521, "b": 7.911, "c": 8.806, "alpha": 88.3, "beta": 76.57, "gamma": 80.15}, "sites": [["Eu", "1a", 0, 0, 0], ["H", "2i", 0.2762, 0.0309, 0.3901], ["H", "2i", 0.2805, 0.4752, 0.6645], ["H", "2i", 0.3155, 0.5273, 0.2065], ["S", "2i", 0.0651, 0.3422, 0.2647], ["S", "2i", 0.4693, 0.8174, 0.2442], ["O", "2i", 0.0444, 0.7485, 0.8345], ["O", "2i", 0.1436, 0.5448, 0.6186], ["O", "2i", 0.2102, 0.4644, 0.1552], ["O", "2i", 0.224, 0.2416, 0.3524], ["O", "2i", 0.2855, 0.1284, 0.7914], ["O", "2i", 0.3117, 0.9036, 0.3999], ["O", "2i", 0.3314, 0.8671, 0.1234], ["O", "2i", 0.4888, 0.6332, 0.2761]]}}, "values": {"formation_energy_eV_per_atom": -1.486, "energy_above_hull_meV_per_atom": 35, "cohesive_energy_eV_per_atom": 4.24, "band_gap_eV": 1.28, "gap_is_direct": false, "least_direct_gap_eV": 1.31, "density_g_per_cm3": 2.89, "volume_Å3_per_atom": 11.53, "magnetic_order": "ferromagnetic", "kind_of_order_is_decided_in_this_method": false, "net_moment_μB_per_formula_unit": 7.0, "dimensions_of_bonding": 1, "is_polar": false, "nearest_neighbours_Å": {"H–O": 0.99, "S–O": 1.44, "Eu–O": 2.46}, "neighbours": {"Eu": "8 O (2 at 2.46, 4 at 2.58 and 2 at 2.89 Å) [distorted EuO₈ hexagonal bipyramid]", "H1": "1 O at 0.99 Å, facing 1 O at 1.77 Å (O–H···O 163°)", "H2 and H3": "1 O at 1.01 to 1.02 Å, facing 1 O at 1.50 to 1.59 Å (O–H···O 175 to 177°)", "S1 and S2": "4 O at 1.44 to 1.56 Å", "O1 and O5": "1 S at 1.44 to 1.45 Å and 1 Eu at 2.46 to 2.58 Å", "O2, O3 and O6": "1 H at 0.99 to 1.02 Å and 1 S at 1.53 to 1.56 Å", "O4 and O8": "1 S at 1.44 to 1.47 Å", "O7": "1 S at 1.46 Å and 2 Eu at 2.58 and 2.89 Å"}, "lowest_mixture_of_other_formulas": [{"formula": "Eu(HSO4)3", "space_group": "P6_3", "share_of_atoms": 0.704, "formation_energy_eV_per_atom": -1.66, "structure_is_by_analogy": true}, {"formula": "(H3O)HSO4", "space_group": "P2_1/c", "share_of_atoms": 0.247, "formation_energy_eV_per_atom": -1.214, "structure_is_from": "the Materials Project"}, {"formula": "H2SO4", "space_group": "P2_1/c", "share_of_atoms": 0.043, "formation_energy_eV_per_atom": -1.233, "structure_is_from": "the Materials Project"}, {"formula": "S", "share_of_atoms": 0.006}], "energy_above_that_mixture_meV_per_atom": 35}, "notes_on_the_results": {"notes": ["DFT reaches this structure both by itself and after a learned potential has taken the relaxation's first steps. No distortion of lower symmetry was looked for, except any that an order of spins or orbitals brings, so the crystal may be unstable against one.", "The lowest orders that were compared lie within 1 meV per magnetic atom of each other, so in this method the crystal would order only below about 10 K, if at all, unless other pairs of spins couple more strongly.", "The crystal's relaxation moved far from the starting structure.", "Through its 8 O, Eu shares edges with 2 Eu and 2 S, and corners with 4 S. Through its 4 O, S1 shares a corner with 1 Eu. Through its 4 O, S2 shares an edge with 1 Eu, and a corner with 1 Eu.", "The strongest bonds, judged by their lengths, form chains, and the shortest contact between those is H–O at 1.50 Å. Between atoms other than H it is O–O at 2.52 Å.", "The formation energy is relative to distorted bcc Eu (antiferromagnetic in r²SCAN+rVV10), H₂ molecules, orthorhombic S₈ and O₂ molecules.", "The magnetic order is undecided, since the lowest states are too close to rank with confidence.", "The gap depends on the order: in r²SCAN+rVV10 and on the same k-points, another state, with opposed spins and no net moment, has a gap that is 0.05 eV wider.", "The band gap is indirect, from the zone-boundary point k = (0.5, 0.5, 0) to Γ. Both edges of the gap belong to the majority spin. The least direct gap within one spin lies at Γ. r²SCAN puts europium's filled 4f states too high, so the real gap may be much wider than r²SCAN's. Here k is in the reciprocal axes of the conventional cell."]}, "run_times": {"relaxation_and_ground_state": ["The learned potential PET-OMat, first guess at the structure, which DFT may not use (27 atoms): 14 s on 4 vCPUs (AMD EPYC).", "r²SCAN+rVV10 single point, 20 runs (spin-polarised): from 9 s (27 atoms, 84 k-points, light settings) to 60 s (27 atoms, 90 k-points, light settings) on 16 vCPUs, summing to 9.4 min.", "r²SCAN+rVV10 relaxation, 9 runs (spin-polarised): from 10 s (27 atoms, 40 k-points, 2 steps) to 7.5 min (54 atoms, 30 k-points, 18 steps) on 16 vCPUs, summing to 16 min.", "r²SCAN+rVV10 single point with band energies, 2 runs (27 atoms, 144 k-points, spin-polarised): 60 s (bands at 130 k-points) and 82 s (bands at 37 k-points) on 16 vCPUs (Intel Xeon).", "Together these used 7.5 vCPU-hours."]}}